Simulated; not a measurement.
{"formula": "SrCd3(CO3)4", "space_group": "R32", "property": "spin–orbit splittings at the band edges", "method": {"name": "r²SCAN with spin–orbit coupling", "program": "dft", "known_error": "In our tests on 11 semiconductors with no atom heavier than tellurium, r²SCAN's split-off energies were typically 5% under the measured ones (in Carrier and Wei, arXiv:cond-mat/0403409), while its gaps are usually too narrow, and its spin splittings have had only one test against measurement (Sakano et al., arXiv:1205.3005)."}, "notes": ["The bands, and so the gap, were made self-consistent with spin–orbit coupling, with no atom moved.", "Coordinates of k are in the reciprocal axes of the conventional cell.", "The remaining notes are on the crystal's structure and ground state.", "The gap in r²SCAN is typically 20 to 30% too narrow, by our tests."], "values": {"r²SCAN_gap_without_the_coupling_eV": 3.77, "r²SCAN_gap_with_the_coupling_eV": 3.77, "valence_top_at": "zone-boundary point k = (0, 1, 0.5)", "conduction_bottom_at": "Γ", "valence_spin_splitting_meV": 0, "valence_spin_splitting_coefficient_α_eV_Å": "under 0.05", "conduction_spin_splitting_meV": 0, "conduction_spin_splitting_coefficient_α_eV_Å": "under 0.05"}, "structure": {"cell": {"a": 10.058, "c": 8.496}, "sites": [["Sr", "3a", 0, 0, 0], ["Cd", "9d", 0.5294, 0, 0], ["C", "3b", 0, 0, 0.5], ["C", "9e", 0.4665, 0, 0.5], ["O", "9e", 0.5948, 0, 0.5], ["O", "9e", 0.8721, 0, 0.5], ["O", "18f", 0.0072, 0.2049, 0.8235]], "relaxed_in": "r²SCAN", "starting_structure": "a calculated one from the Alexandria database"}, "ground_state": {"method": "r²SCAN", "program": "dft", "energy_above_hull_meV_per_atom": 28, "magnetic_order": "none"}, "notes_on_the_results": {"notes": ["Without the coupling, the valence edge at the zone-boundary point k = (0, 1, 0.5) has three levels within 261 meV. With it, the second pair of levels there lies 259 meV lower than the first, and the third 263 meV lower. The closest fit to one threefold level has a split-off energy of 5.1 meV. That doesn't count as a value, since unrelated levels can fit so small an energy by chance.", "Without the coupling, the conduction edge isn't a threefold level that lies clear of the other bands, so it gets no split-off energy.", "Spins at the valence edge: the band's two branches lie within 1 meV of each other. Near the zone-boundary point k = (0, 1, 0.5) they have no splitting that is linear in k, or one with a coefficient under 0.05 eV Å. The fit gives about 0.005, which is too small to be resolved here.", "Spins at the conduction edge: the band's two branches lie within 1 meV of each other. Near Γ they have no splitting that is linear in k, or one with a coefficient under 0.05 eV Å."]}, "run_times": {"this_property": ["r²SCAN+SOC single point with band energies (20 atoms, 54 k-points, with a search for the band edges over many further k-points): 61 s on 16 vCPUs (Intel Xeon)."]}}